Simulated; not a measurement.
{"material": "amorphous SiO₂/largely crystalline HfO₂ with an oxide layer of 75% Ac and 25% Eu", "family": "dipole layers between amorphous silica and largely crystalline hafnia", "design": {"dopant": "Eu", "codopant": "Ac", "share": 75}, "added_cations_1e14_per_cm2": {"Ac": 5.44, "Eu": 1.81}, "method": "Learned potentials made this structure. NEP89 quenched the two films, and PET-MAD relaxed them, and then, with every mass set to 25 u, melted the middle of the stack at 5000 K, held it at 3200 K for 4.5 ps, cooled it to 1400 K in 9 ps and then to 100 K, and relaxed it. r²SCAN in VASP at 420 eV (PAW, Γ point, dipole correction) then relaxed it for up to 12 steps, towards 0.12 eV/Å. Atoms tagged 0 stayed where the potentials put them, and those tagged 2 moved as one body. A threshold shift is the vacuum step of a blank, which is the same stack with a layer of HfO₂, less this stack's. The learned potential is poor for open 4f shells, so it melted Y in place of Eu, and only the DFT relaxation tells the two apart. There Eu is trivalent, with its 4f electrons held in the core, so their levels are left out of the gap. Our DFT code has no PAW file of Eu, Gd or Yb with 4f in the core, so VASP calculated these cells. The undoped ones are our DFT code's.", "check_against_measurements": "This method missed its check: for six elements, differences between mean shifts were 0.32 V off, where 0.25 was allowed and predicting no change gives 0.44. That supports a large change's direction, and not its size. The other quantities are unchecked. No measured shift was compared for Ac. No measured shift was compared for Eu.", "limits": "There is no silicon channel, gate metal or fixed charge, and the layer was put at the interface by hand. The potentials have no explicit long-range electrostatics. PET-MAD's energies favour large dipoles more than r²SCAN's do, so it probably exaggerates differences between layers. The slab's free faces can set its gap. The melt's height is fixed by an assumed volume for each oxide, which the added thickness mostly repeats.", "note": "This is one small glass. Its step scatters from glass to glass by 0.6 to 1.2 V, depending on the layer, so only the mean of many is a prediction. A state's shares are of its weight inside VASP's PAW spheres, and another division would give other shares.", "zero_of_the_shifts": "The blank only adds HfO₂ to HfO₂, which should shift nothing, yet its vacuum step lies 0.26 ± 0.05 V from that of the stack with no layer, for an unknown cause. So the zero of these shifts is unsure by about that much, and those from the blank were mostly more negative than the measured ones.", "threshold_shift_of_all_cells_V": {"mean": -0.591, "standard_error": 0.068, "cells": 127, "mean_from_the_stack_with_no_layer": -0.326}, "r2SCAN": {"vacuum_step_hafnia_less_silica_eV": -0.938, "slab_gap_eV": 4.526, "highest_filled_state_shares": {"Si": 0.0, "O": 0.88, "Hf": 0.04, "Eu": 0.06, "Ac": 0.01}, "lowest_empty_state_shares": {"Si": 0.0, "O": 0.15, "Hf": 0.85, "Eu": 0.0, "Ac": 0.0}, "threshold_shift_V": -1.037, "largest_force_left_eV_per_angstrom": 1.436, "dopants": {"Ac": {"effective_coordination_number": 6.0, "oxygen_bond_angstrom": 2.539, "share_of_its_oxygens_on_Si": 0.63, "share_of_its_oxygens_on_Hf": 0.33}, "Eu": {"effective_coordination_number": 4.76, "oxygen_bond_angstrom": 2.304, "share_of_its_oxygens_on_Si": 0.6, "share_of_its_oxygens_on_Hf": 0.4}}, "Si_O_Si_bridges": 40, "oxygens_on_one_Si": 16, "O_O_bonds": 0}, "structure_from_the_learned_potentials": {"cell_angstrom": [10.5, 10.5, 30.0], "elements": "Si Si O O O Si O Si Si O O Si O O Si O O O O O O Si O O Si Si Si Si O O O Si O O O O Si O Si O O O O O Si O O O Si O O Si O Si O O Si O O O Si O Si O O O O O Si O Si O O O O Hf O Hf O Hf O O Hf O Hf Hf O O Hf O O O Hf O Hf O Hf O O O Hf O Hf O Hf Hf O Hf O O O O O O O O O O O O Hf O O O O Hf Hf O O Hf O O O Hf Hf Hf O Hf O O Hf O O O O O O O O O Eu Ac Ac O Ac Ac Ac O O Ac O O Eu O", "tags": "01101100010001111011011010111101100111011111110010010011101000001100010021211111222212222112121221111122111221211121212122121212122221222111221111111111111111111111", "positions_angstrom": [[5.265, 9.789, 6.38], [7.43, 5.86, 9.375], [2.305, 4.427, 15.361], [4.364, 3.748, 6.784], [8.5, 5.349, 10.562], [0.714, 3.982, 15.131], [2.082, 4.79, 7.435], [4.171, 7.804, 8.393], [0.012, 1.104, 7.106], [5.263, 9.42, 11.17], [4.382, 6.175, 8.112], [0.307, 8.926, 6.115], [2.952, 1.602, 7.59], [8.904, 2.337, 13.029], [10.212, 7.693, 11.295], [5.804, 3.257, 17.154], [6.042, 2.172, 14.876], [5.263, 8.869, 7.757], [10.361, 3.7, 11.444], [0.681, 8.968, 11.54], [6.665, 4.502, 8.905], [5.798, 7.812, 11.275], [1.78, 2.914, 9.353], [0.81, 10.486, 6.218], [1.294, 10.076, 12.567], [8.231, 9.89, 6.352], [3.266, 5.605, 14.645], [7.053, 8.461, 13.892], [0.394, 9.952, 18.964], [2.911, 9.886, 12.185], [0.596, 0.721, 8.605], [7.007, 2.921, 16.005], [0.84, 3.122, 13.736], [3.448, 6.298, 5.744], [4.139, 8.991, 5.454], [9.613, 7.309, 12.746], [3.638, 9.659, 10.738], [6.742, 2.586, 10.903], [2.056, 1.378, 8.923], [4.59, 5.384, 15.533], [9.298, 8.149, 9.989], [4.692, 6.778, 11.83], [6.449, 7.062, 9.964], [6.134, 4.789, 12.852], [10.111, 4.925, 10.416], [3.496, 4.962, 13.138], [1.498, 8.148, 5.324], [10.365, 4.466, 8.911], [10.446, 2.474, 12.561], [6.758, 9.815, 5.693], [2.825, 8.132, 7.534], [5.854, 3.415, 9.867], [8.307, 6.558, 8.204], [2.994, 7.885, 5.927], [3.631, 8.259, 9.868], [3.008, 0.398, 9.867], [4.766, 5.156, 12.119], [8.932, 0.849, 6.743], [0.429, 6.274, 10.79], [9.318, 9.075, 5.426], [3.603, 5.219, 7.004], [0.397, 2.699, 6.996], [4.455, 2.186, 7.391], [5.073, 0.924, 6.554], [4.703, 4.262, 10.73], [0.321, 2.974, 16.272], [5.297, 2.321, 8.79], [10.45, 8.149, 7.533], [1.056, 3.74, 8.105], [6.999, 7.914, 12.354], [9.045, 8.014, 8.363], [8.076, 9.159, 7.785], [2.111, 5.67, 24.616], [3.809, 9.88, 19.0], [9.106, 5.67, 24.613], [9.155, 8.58, 19.12], [5.589, 7.091, 20.701], [3.823, 5.941, 20.517], [0.324, 7.378, 18.88], [7.363, 0.7, 20.54], [9.099, 2.86, 24.672], [2.105, 0.419, 24.622], [0.357, 1.711, 24.25], [0.361, 0.458, 22.667], [9.137, 3.304, 19.454], [9.113, 9.549, 23.153], [9.111, 0.421, 24.624], [0.356, 3.184, 22.864], [3.858, 6.959, 24.249], [7.447, 2.201, 19.137], [5.596, 8.95, 14.403], [5.608, 8.109, 24.676], [7.368, 6.056, 20.549], [5.604, 0.419, 24.609], [2.092, 8.51, 19.07], [7.366, 0.452, 22.666], [2.109, 4.297, 23.145], [0.321, 4.612, 19.052], [2.11, 4.584, 20.984], [2.218, 1.839, 20.527], [5.76, 3.436, 19.271], [5.614, 9.832, 20.979], [9.104, 4.295, 23.147], [7.344, 5.706, 22.666], [0.358, 6.031, 20.525], [3.789, 0.536, 20.615], [0.254, 2.094, 18.962], [5.601, 4.299, 23.149], [2.111, 2.862, 24.673], [9.073, 4.588, 21.005], [2.108, 8.112, 24.674], [3.844, 7.286, 18.901], [2.101, 7.091, 20.665], [9.147, 1.865, 20.895], [7.363, 8.43, 22.864], [9.086, 9.844, 20.87], [5.604, 5.667, 24.627], [9.098, 7.133, 20.688], [3.846, 0.45, 22.661], [10.347, 5.331, 14.933], [5.609, 9.541, 23.145], [5.601, 2.86, 24.673], [2.052, 9.787, 20.966], [3.859, 8.426, 22.856], [7.28, 9.945, 18.951], [3.853, 1.71, 24.242], [1.986, 3.389, 19.236], [3.855, 3.174, 22.848], [5.332, 1.815, 20.353], [7.358, 6.959, 24.25], [0.361, 8.43, 22.854], [0.363, 5.707, 22.662], [7.351, 3.18, 22.854], [0.357, 0.694, 20.555], [0.361, 6.963, 24.244], [2.11, 9.548, 23.147], [3.862, 5.703, 22.665], [5.503, 8.56, 19.217], [3.321, 0.694, 15.631], [2.784, 2.403, 17.695], [7.354, 1.713, 24.245], [9.113, 8.109, 24.676], [7.328, 7.402, 18.854], [7.415, 4.733, 18.941], [2.615, 7.074, 14.733], [1.078, 9.755, 14.137], [8.099, 1.875, 16.494], [5.706, 4.569, 20.974], [7.656, 7.259, 14.839], [7.964, 9.807, 14.008], [3.687, 9.029, 15.582], [7.248, 10.18, 16.471], [1.075, 0.806, 16.799], [7.564, 4.355, 15.532], [6.455, 6.171, 16.731], [8.343, 5.167, 13.313], [6.859, 1.247, 12.751], [3.899, 4.423, 19.083], [0.67, 1.061, 12.143], [0.079, 7.772, 15.221], [9.166, 8.887, 17.033], [5.455, 8.562, 17.118], [3.946, 2.758, 15.909], [1.966, 8.824, 17.007]]}, "structure_after_r2SCAN": {"cell_angstrom": [10.5, 10.5, 30.0], "elements": "Si Si O O O Si O Si Si O O Si O O Si O O O O O O Si O O Si Si Si Si O O O Si O O O O Si O Si O O O O O Si O O O Si O O Si O Si O O Si O O O Si O Si O O O O O Si O Si O O O O Hf O Hf O Hf O O Hf O Hf Hf O O Hf O O O Hf O Hf O Hf O O O Hf O Hf O Hf Hf O Hf O O O O O O O O O O O O Hf O O O O Hf Hf O O Hf O O O Hf Hf Hf O Hf O O Hf O O O O O O O O O Eu Ac Ac O Ac Ac Ac O O Ac O O Eu O", "tags": "01101100010001111011011010111101100111011111110010010011101000001100010021211111222212222112121221111122111221211121212122121212122221222111221111111111111111111111", "positions_angstrom": [[5.265, 9.789, 6.38], [7.45, 5.846, 9.375], [2.522, 4.54, 15.185], [4.364, 3.748, 6.784], [8.56, 5.358, 10.533], [0.918, 4.03, 15.143], [2.082, 4.79, 7.435], [4.171, 7.804, 8.393], [0.012, 1.104, 7.106], [5.297, 9.482, 11.053], [4.382, 6.175, 8.112], [0.307, 8.926, 6.115], [2.952, 1.602, 7.59], [9.007, 2.301, 12.882], [10.269, 7.746, 11.214], [5.76, 3.261, 16.897], [6.207, 1.964, 14.772], [5.263, 8.869, 7.757], [10.522, 3.851, 11.522], [0.688, 9.062, 11.439], [6.665, 4.502, 8.905], [5.87, 7.886, 11.216], [1.786, 2.916, 9.346], [0.81, 10.486, 6.218], [1.32, 10.144, 12.484], [8.231, 9.89, 6.352], [3.225, 5.824, 14.37], [7.241, 8.478, 13.793], [0.361, 9.89, 18.748], [2.943, 9.879, 12.159], [0.596, 0.721, 8.605], [7.055, 2.9, 15.861], [0.884, 2.968, 13.858], [3.448, 6.298, 5.744], [4.139, 8.991, 5.454], [9.676, 7.284, 12.629], [3.651, 9.664, 10.706], [6.69, 2.589, 10.915], [2.056, 1.378, 8.923], [4.565, 6.284, 15.216], [9.284, 8.203, 9.965], [4.752, 6.888, 11.797], [6.468, 7.067, 9.919], [6.193, 4.873, 12.678], [10.191, 4.993, 10.405], [3.532, 5.012, 12.968], [1.498, 8.148, 5.324], [10.365, 4.466, 8.911], [10.566, 2.505, 12.531], [6.758, 9.815, 5.693], [2.825, 8.132, 7.534], [5.837, 3.429, 9.864], [8.307, 6.558, 8.204], [2.994, 7.885, 5.927], [3.617, 8.264, 9.85], [3.014, 0.406, 9.849], [4.811, 5.238, 11.994], [8.932, 0.849, 6.743], [0.506, 6.373, 10.627], [9.318, 9.075, 5.426], [3.603, 5.219, 7.004], [0.397, 2.699, 6.996], [4.455, 2.186, 7.391], [5.073, 0.924, 6.554], [4.675, 4.341, 10.615], [0.892, 3.112, 16.462], [5.297, 2.321, 8.79], [10.45, 8.149, 7.533], [1.056, 3.74, 8.105], [7.127, 8.088, 12.203], [9.045, 8.014, 8.363], [8.076, 9.159, 7.785], [2.016, 5.61, 24.333], [3.74, 9.797, 18.794], [9.012, 5.61, 24.33], [9.095, 8.52, 18.938], [5.503, 7.003, 20.462], [3.734, 5.868, 20.234], [0.255, 7.326, 18.678], [7.247, 0.665, 20.3], [9.005, 2.801, 24.389], [2.011, 0.36, 24.339], [0.263, 1.652, 23.967], [0.267, 0.398, 22.384], [9.033, 3.22, 19.168], [9.019, 9.489, 22.87], [9.017, 0.361, 24.341], [0.262, 3.124, 22.581], [3.764, 6.9, 23.965], [7.297, 2.164, 18.935], [5.829, 9.15, 14.246], [5.514, 8.05, 24.392], [7.299, 5.986, 20.297], [5.51, 0.36, 24.326], [2.033, 8.439, 18.871], [7.272, 0.393, 22.383], [2.015, 4.238, 22.862], [0.19, 4.544, 18.804], [2.007, 4.48, 20.68], [2.089, 1.798, 20.296], [5.629, 3.381, 19.024], [5.512, 9.782, 20.749], [9.009, 4.235, 22.864], [7.25, 5.646, 22.383], [0.281, 5.939, 20.253], [3.669, 0.529, 20.328], [0.16, 2.009, 18.721], [5.507, 4.24, 22.866], [2.016, 2.802, 24.39], [8.964, 4.49, 20.74], [2.014, 8.052, 24.391], [3.779, 7.231, 18.672], [2.026, 6.996, 20.426], [9.046, 1.787, 20.599], [7.268, 8.37, 22.58], [9.018, 9.779, 20.653], [5.509, 5.608, 24.344], [9.033, 7.034, 20.472], [3.752, 0.391, 22.378], [10.427, 5.261, 14.881], [5.515, 9.482, 22.862], [5.507, 2.8, 24.39], [1.981, 9.725, 20.728], [3.765, 8.367, 22.572], [7.204, 9.898, 18.777], [3.759, 1.651, 23.959], [1.874, 3.283, 18.891], [3.761, 3.114, 22.565], [5.232, 1.766, 20.131], [7.263, 6.9, 23.967], [0.267, 8.37, 22.57], [0.268, 5.648, 22.378], [7.257, 3.12, 22.571], [0.278, 0.651, 20.3], [0.267, 6.904, 23.961], [2.016, 9.488, 22.864], [3.768, 5.644, 22.381], [5.428, 8.518, 19.035], [3.317, 0.491, 15.408], [2.989, 2.072, 17.697], [7.26, 1.654, 23.961], [9.019, 8.05, 24.393], [7.281, 7.371, 18.702], [7.295, 4.678, 18.702], [2.31, 7.168, 14.297], [0.986, 9.896, 14.032], [8.244, 2.014, 16.479], [5.592, 4.493, 20.716], [7.73, 7.191, 14.667], [8.296, 9.707, 14.001], [3.753, 8.781, 15.419], [7.225, 10.255, 16.335], [0.993, 0.62, 16.549], [7.536, 4.333, 15.342], [6.478, 6.196, 16.578], [8.415, 5.09, 13.223], [7.011, 1.026, 12.588], [3.793, 4.383, 18.791], [0.833, 1.16, 11.99], [-0.015, 7.8, 15.024], [9.106, 8.891, 16.913], [5.479, 8.58, 16.966], [3.875, 2.502, 15.739], [1.939, 8.749, 16.827]]}, "run_times": ["melt and quench of 2 cells with the learned potential PET-MAD, 64 runs (164 atoms): 3,180 to 7,196 s each on 4 vCPUs (AMD EPYC).", "r²SCAN relaxation in VASP, 128 runs (164 atoms): 1,221 to 12,076 s each on 16 vCPUs (AMD EPYC, Intel Xeon).", "HSE06 single point in VASP, 4 runs (164 atoms): 1,514 to 2,201 s each on 16 vCPUs (AMD EPYC)."]}